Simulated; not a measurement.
{"material": "amorphous SiO₂/largely crystalline HfO₂ with an oxide layer of 50% In and 50% Li, at 3.6×10¹⁴ cations/cm²", "family": "thinner and thicker dipole layers between amorphous silica and largely crystalline hafnia", "design": {"dopant": "Li", "codopant": "In", "share": 50, "cations": 4}, "added_cations_1e14_per_cm2": {"In": 1.81, "Li": 1.81}, "method": "Learned potentials made this structure. NEP89 quenched the two films, and PET-MAD relaxed them, and then, with every mass set to 25 u, melted the middle of the stack at 5000 K, held it at 3200 K for 4.5 ps, cooled it to 1400 K in 9 ps and then to 100 K, and relaxed it. r²SCAN at 500 eV (PAW, Γ point, dipole correction) then relaxed it for up to 12 steps, towards 0.12 eV/Å. Atoms tagged 0 stayed where the potentials put them, and those tagged 2 moved as one body. The undoped stacks' and crystalline oxides' values were calculated beforehand in the DFT code, with the same PAW files. A threshold shift is the vacuum step of a blank, which is the same stack with a layer of HfO₂, less this stack's. The blank's layer has as many cations as this one. What HSE06 adds to the blank is taken from a blank with eight. No cell was tested for whether bonds still join the silica to the hafnia.", "check_against_measurements": "At this dose the method failed its check. With La, Al and Y, mean shifts from the blank were 0.165 V off, where predicting no shift gives 0.166, though the three came out in the measured order. From the stack with no layer, which wasn't the check's zero, they were 0.05 V off. The measured values were interpolated or scaled from other doses, and the other elements and quantities are unchecked at this one. No measured shift was compared for In. No measured shift was compared for Li.", "limits": "There is no silicon channel, gate metal or fixed charge, and the layer was put at the interface by hand. The potentials have no explicit long-range electrostatics. PET-MAD's energies favour large dipoles more than r²SCAN's do, so it probably exaggerates differences between layers. The slab's free faces can set its gap. The melt's height is fixed by an assumed volume for each oxide, which the added thickness mostly repeats.", "note": "This is one small glass. Its step scatters from glass to glass by 0.6 to 1.2 V, depending on the layer, so only the mean of many is a prediction. A state's shares are as the DFT code divides it among the atoms, and another division would give other shares.", "zero_of_the_shifts": "The blank only adds HfO₂ to HfO₂, which should shift nothing, yet its vacuum step lies 0.21 ± 0.05 V from that of the stack with no layer, for an unknown cause. So the zero of these shifts is unsure by about that much, and those from the blank were mostly more negative than the measured ones.", "threshold_shift_of_all_cells_V": {"mean": -0.477, "standard_error": 0.083, "cells": 128, "mean_from_the_stack_with_no_layer": -0.264}, "r2SCAN": {"vacuum_step_hafnia_less_silica_eV": -1.884, "slab_gap_eV": 1.958, "highest_filled_state_shares": {"Si": 0.04, "O": 0.94, "Hf": 0.0, "In": 0.0, "Li": 0.03}, "lowest_empty_state_shares": {"Si": 0.02, "O": 0.52, "Hf": 0.12, "In": 0.33, "Li": 0.01}, "threshold_shift_V": 0.624, "largest_force_left_eV_per_angstrom": 0.2, "dopants": {"In": {"effective_coordination_number": 4.72, "oxygen_bond_angstrom": 2.128, "share_of_its_oxygens_on_Si": 0.5, "share_of_its_oxygens_on_Hf": 0.8}, "Li": {"effective_coordination_number": 2.41, "oxygen_bond_angstrom": 1.89, "share_of_its_oxygens_on_Si": 0.5, "share_of_its_oxygens_on_Hf": 0.5}}, "Si_O_Si_bridges": 42, "oxygens_on_one_Si": 12, "O_O_bonds": 0}, "structure_from_the_learned_potentials": {"cell_angstrom": [10.5, 10.5, 27.0], "elements": "Si O Si O O O O O O Si O O O O Si Si O Si O Si O O O O Si O Si Si O O Si O O Si Si Si O O O Si O Si O O O Si Si Si Si O O O O O O O O O O O Si Si O O Si O O Si O O O O O O O Hf Hf O O Hf O O O Hf O O Hf O Hf O O Hf O Hf O O Hf Hf O O Hf O O Hf O O O O Hf Hf Hf O O O O O Hf O Hf O O O O O O O O Hf Hf O O O Hf Hf Hf O O O O O O Hf Hf O O O In O In O Li Li", "tags": "00010100001101010001111001111001111101100101001000011001000111011110001111212111112121212121211111221211212122221112212222211211122122121222122211111111", "positions_angstrom": [[9.522, 5.212, 6.322], [1.116, 10.161, 7.532], [8.882, 2.516, 6.315], [1.383, 10.067, 11.63], [2.77, 6.05, 5.49], [8.609, 3.533, 12.517], [8.828, 3.955, 5.538], [6.67, 3.954, 8.888], [2.35, 8.626, 5.607], [1.227, 9.735, 5.943], [10.009, 8.684, 12.93], [5.076, 3.414, 17.288], [7.623, 1.512, 6.048], [4.643, 8.251, 10.048], [9.323, 7.994, 6.262], [3.426, 4.444, 9.035], [2.025, 3.406, 5.227], [4.542, 7.228, 8.773], [2.175, 1.933, 7.278], [2.682, 0.396, 11.187], [8.278, 1.342, 10.328], [0.132, 1.163, 9.1], [10.158, 0.946, 16.055], [5.944, 7.46, 7.954], [6.15, 8.318, 6.574], [3.961, 10.113, 11.753], [9.393, 8.468, 14.421], [10.293, 9.986, 11.961], [2.74, 0.582, 9.569], [8.635, 5.38, 7.69], [1.447, 2.0, 5.82], [6.411, 10.128, 10.908], [6.02, 2.311, 10.878], [7.386, 9.641, 16.142], [9.665, 4.103, 11.492], [1.897, 3.3, 11.39], [1.71, 0.561, 5.1], [4.251, 3.094, 9.251], [5.705, 8.267, 12.568], [3.375, 7.465, 6.058], [9.518, 6.581, 5.479], [7.021, 1.066, 11.326], [7.717, 8.217, 6.154], [4.29, 5.758, 9.411], [3.365, 7.484, 7.683], [2.111, 4.739, 6.203], [1.327, 5.616, 12.943], [8.258, 4.146, 8.665], [6.875, 0.624, 7.214], [3.033, 4.495, 7.499], [9.944, 7.774, 7.768], [7.093, 1.371, 12.918], [0.332, 2.984, 11.297], [5.924, 9.937, 6.666], [8.842, 2.826, 7.913], [9.586, 9.683, 10.445], [4.935, 7.755, 5.603], [0.576, 4.932, 6.702], [10.242, 9.147, 5.573], [2.844, 3.616, 15.914], [9.174, 0.404, 9.324], [5.775, 2.687, 9.288], [5.98, 1.523, 8.207], [9.857, 0.763, 12.787], [5.182, 9.121, 11.308], [8.985, 4.462, 10.072], [8.326, 9.736, 14.772], [1.67, 0.915, 8.43], [10.326, 1.927, 5.943], [8.086, 10.448, 8.059], [2.207, 4.181, 10.064], [2.134, 6.98, 12.613], [2.984, 6.042, 16.445], [2.77, 0.975, 16.123], [1.306, 4.619, 21.896], [1.29, 10.241, 16.51], [8.312, 6.064, 20.366], [1.146, 8.802, 17.986], [10.134, 3.579, 16.085], [8.441, 4.741, 16.323], [10.463, 5.436, 12.064], [1.353, 3.433, 17.983], [6.555, 2.229, 19.89], [10.04, 2.242, 17.721], [1.3, 2.176, 21.833], [4.95, 3.598, 14.245], [3.055, 3.472, 21.472], [6.233, 8.483, 15.935], [6.556, 3.479, 21.476], [8.141, 3.486, 17.762], [4.81, 9.87, 21.892], [3.115, 2.26, 17.582], [10.053, 7.471, 19.875], [2.842, 7.53, 17.776], [8.383, 1.072, 18.321], [9.99, 6.066, 16.468], [9.99, 7.621, 17.702], [6.385, 7.07, 13.978], [6.56, 10.198, 20.079], [8.312, 9.876, 21.89], [6.558, 1.999, 17.792], [3.06, 4.943, 20.08], [8.406, 7.206, 14.472], [6.608, 7.259, 17.625], [10.056, 10.198, 20.068], [4.772, 6.764, 18.181], [3.054, 2.222, 19.884], [2.223, 4.23, 12.687], [4.81, 0.813, 20.37], [10.06, 8.725, 21.458], [1.307, 0.81, 20.357], [10.048, 2.225, 19.878], [1.241, 0.943, 18.193], [6.689, 5.449, 12.98], [8.271, 6.291, 18.209], [8.308, 2.183, 21.842], [4.81, 6.061, 20.369], [1.253, 6.279, 18.215], [3.061, 8.724, 21.462], [6.57, 7.477, 19.884], [3.063, 7.47, 19.88], [3.062, 10.194, 20.072], [4.804, 4.622, 21.9], [2.795, 8.708, 16.056], [8.198, 8.811, 17.357], [1.309, 7.428, 21.828], [6.865, 0.643, 16.273], [1.228, 4.846, 16.538], [6.702, 3.512, 13.25], [8.319, 7.433, 21.841], [6.559, 4.949, 20.087], [0.001, 8.589, 15.624], [8.307, 0.817, 20.364], [1.309, 6.056, 20.362], [4.576, 4.747, 15.82], [4.802, 2.179, 21.846], [6.573, 5.744, 16.177], [4.815, 7.429, 21.838], [8.309, 4.627, 21.897], [10.058, 4.943, 20.076], [4.593, 6.449, 14.56], [6.565, 8.726, 21.468], [10.055, 3.473, 21.468], [1.31, 9.87, 21.883], [1.202, 5.66, 14.554], [2.706, 1.933, 11.758], [2.736, 7.367, 14.524], [7.705, 3.244, 14.983], [8.817, 1.441, 14.403], [4.788, 1.078, 18.281], [3.162, 2.902, 14.111], [9.909, 7.882, 9.456]]}, "structure_after_r2SCAN": {"cell_angstrom": [10.5, 10.5, 27.0], "elements": "Si O Si O O O O O O Si O O O O Si Si O Si O Si O O O O Si O Si Si O O Si O O Si Si Si O O O Si O Si O O O Si Si Si Si O O O O O O O O O O O Si Si O O Si O O Si O O O O O O O Hf Hf O O Hf O O O Hf O O Hf O Hf O O Hf O Hf O O Hf Hf O O Hf O O Hf O O O O Hf Hf Hf O O O O O Hf O Hf O O O O O O O O Hf Hf O O O Hf Hf Hf O O O O O O Hf Hf O O O In O In O Li Li", "tags": "00010100001101010001111001111001111101100101001000011001000111011110001111212111112121212121211111221211212122221112212222211211122122121222122211111111", "positions_angstrom": [[9.522, 5.212, 6.322], [1.116, 10.161, 7.532], [8.882, 2.516, 6.315], [1.405, 9.984, 11.601], [2.77, 6.05, 5.49], [8.564, 3.472, 12.627], [8.828, 3.955, 5.538], [6.67, 3.954, 8.888], [2.35, 8.626, 5.607], [1.227, 9.735, 5.943], [9.865, 8.617, 12.712], [4.693, 3.379, 16.883], [7.623, 1.512, 6.048], [4.535, 8.326, 9.966], [9.323, 7.994, 6.262], [3.397, 4.45, 9.036], [2.025, 3.406, 5.227], [4.542, 7.228, 8.773], [2.175, 1.933, 7.278], [2.644, 0.414, 11.178], [8.291, 1.336, 10.278], [0.144, 1.194, 9.084], [9.846, 0.885, 15.723], [5.944, 7.46, 7.954], [6.15, 8.318, 6.574], [3.974, 10.204, 11.734], [9.08, 8.414, 14.12], [10.29, 9.942, 11.846], [2.742, 0.61, 9.57], [8.635, 5.38, 7.69], [1.447, 2.0, 5.82], [6.382, 10.105, 10.758], [6.02, 2.291, 10.846], [7.023, 9.574, 15.708], [9.545, 4.064, 11.51], [1.796, 3.322, 11.354], [1.71, 0.561, 5.1], [4.24, 3.114, 9.276], [5.603, 8.235, 12.409], [3.375, 7.465, 6.058], [9.518, 6.581, 5.479], [7.023, 1.006, 11.223], [7.717, 8.217, 6.154], [4.264, 5.766, 9.43], [3.365, 7.484, 7.683], [2.111, 4.739, 6.203], [1.153, 5.737, 12.664], [8.258, 4.146, 8.665], [6.875, 0.624, 7.214], [3.033, 4.495, 7.499], [9.944, 7.774, 7.768], [7.089, 1.278, 12.803], [0.233, 2.984, 11.29], [5.924, 9.937, 6.666], [8.842, 2.826, 7.913], [9.608, 9.674, 10.331], [4.935, 7.755, 5.603], [0.576, 4.932, 6.702], [10.242, 9.147, 5.573], [2.456, 3.53, 15.5], [9.194, 0.412, 9.267], [5.759, 2.705, 9.257], [5.98, 1.523, 8.207], [9.925, 0.722, 12.685], [5.124, 9.166, 11.206], [8.836, 4.391, 10.121], [8.012, 9.645, 14.409], [1.67, 0.915, 8.43], [10.326, 1.927, 5.943], [8.086, 10.448, 8.059], [2.128, 4.123, 9.983], [1.945, 7.064, 12.199], [2.696, 5.926, 16.132], [2.417, 0.955, 15.658], [0.92, 4.592, 21.468], [0.958, 10.183, 16.142], [7.925, 6.037, 19.938], [0.813, 8.766, 17.625], [9.749, 3.493, 15.537], [8.049, 4.702, 15.978], [10.248, 5.481, 11.91], [0.93, 3.411, 17.548], [6.168, 2.201, 19.462], [9.66, 2.214, 17.316], [0.913, 2.148, 21.406], [4.598, 3.353, 13.863], [2.669, 3.444, 21.045], [5.891, 8.374, 15.499], [6.17, 3.451, 21.049], [7.865, 3.46, 17.436], [4.423, 9.842, 21.465], [2.731, 2.216, 17.185], [9.667, 7.444, 19.447], [2.5, 7.467, 17.372], [8.003, 1.031, 17.882], [9.632, 5.965, 16.105], [9.639, 7.581, 17.29], [6.156, 6.884, 13.712], [6.173, 10.171, 19.652], [7.926, 9.849, 21.463], [6.187, 1.948, 17.324], [2.673, 4.915, 19.653], [8.164, 7.093, 14.13], [6.238, 7.225, 17.221], [9.669, 10.17, 19.641], [4.416, 6.752, 17.802], [2.668, 2.194, 19.457], [2.066, 4.363, 12.55], [4.423, 0.785, 19.943], [9.673, 8.698, 21.031], [0.921, 0.782, 19.93], [9.662, 2.198, 19.451], [0.94, 0.916, 17.786], [6.438, 5.255, 12.686], [7.89, 6.249, 17.788], [7.921, 2.156, 21.414], [4.423, 6.033, 19.942], [0.883, 6.251, 17.789], [2.674, 8.696, 21.035], [6.183, 7.449, 19.456], [2.676, 7.442, 19.452], [2.675, 10.167, 19.644], [4.417, 4.594, 21.473], [2.493, 8.688, 15.688], [7.814, 8.756, 16.961], [0.922, 7.401, 21.4], [6.367, 0.502, 15.928], [0.884, 4.837, 16.107], [6.373, 3.34, 13.003], [7.932, 7.405, 21.413], [6.172, 4.922, 19.659], [-0.358, 8.535, 15.369], [7.921, 0.789, 19.936], [0.922, 6.028, 19.934], [4.177, 4.622, 15.36], [4.416, 2.151, 21.419], [6.203, 5.7, 15.76], [4.428, 7.402, 21.411], [7.922, 4.599, 21.47], [9.672, 4.915, 19.649], [4.271, 6.306, 14.121], [6.178, 8.699, 21.041], [9.668, 3.445, 21.041], [0.924, 9.842, 21.456], [0.98, 5.913, 14.257], [2.574, 1.94, 11.787], [2.596, 7.472, 14.087], [7.203, 3.157, 14.826], [8.871, 1.796, 14.057], [4.399, 1.05, 17.856], [2.945, 2.22, 14.125], [9.914, 7.883, 9.455]]}, "run_times": ["melt and quench of 2 cells with the learned potential PET-MAD, 64 runs (152 atoms): 3,425 to 6,943 s each on 4 vCPUs (AMD EPYC, Intel Xeon).", "r²SCAN relaxation, 128 runs (152 atoms): 103 to 882 s each on 16 vCPUs (AMD EPYC, Intel Xeon).", "HSE06 single point, 4 runs (152 atoms): 341 to 690 s each on 16 vCPUs (AMD EPYC, Intel Xeon)."]}